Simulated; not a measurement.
{"step": "Al(CH3CH(CH2)CH3)(N(CH3)2)* → Al(N(CH3)2)* + CH3CH(CH2)CH3*", "abbreviations": {"CH3CH(CH2)CH3": "isobutyl, C4H9"}, "face": "Al₃Sc(111)", "about": "Part of a network of reactions for the thermal atomic layer deposition of Al3Sc on itself. The slab was cut from the crystal at rev-vdW-DF2's lattice (a = 4.094 Å), and is 7.3 Å thick, with its lowest 50% of atoms held and Al and Sc outermost. In rev-vdW-DF2 it had the lowest surface energy of 9 endings of 5 low-index faces that aren't polar, each in its smallest cell, at chemical potentials midway between those of the film's equilibria with its two neighbouring solids. In rev-vdW-DF2's tests of this slab with Cl, CO and an adatom, a finer k-mesh than the energies' moved an energy of adsorption by up to 0.03 eV (2.3%), a wider cell (where the site was the same) by 0.04 eV (2.8%), and more held layers by 0.11 eV (7.6%), where the percentages are of those energies' mean size.", "method": "Plane-wave PAW DFT in our DFT code. rev-vdW-DF2 made the structures and vibrations, from starts that learned potentials proposed, and r²SCAN+rVV10, optB88-vdW and RPBE are single points on those structures. optB88-vdW is close kin to rev-vdW-DF2, so their agreement shows little, and RPBE has no dispersion, so it binds large fragments too weakly. A star marks what is adsorbed. Each fragment is alone in its cell on a clean face, where a film that grows is crowded and rough. Energies are electronic, with no zero-point energy unless they say so. The slab is Al48Sc16, with its lowest 32 atoms held, in a cell of 1.16 nm² by 27.5 Å, with a dipole correction. Its k-mesh is 2×2 shifted for structures and 3×3 shifted for energies, which are extrapolated from a Gaussian smearing of 0.2 eV. Each energy had a search for lower electronic states. rev-vdW-DF2's also tested for a magnet, and the other methods have spin only where it found one. Wavenumbers are with the slab held still, so by the reduced mass the stretch of a bond to one of its atoms is too low, by up to about half where that atom is much the lighter. Reactants and products are each at their lowest found, and apart, from runs that aren't among those timed here. Atoms count as bonded within 1.22 times the sum of their covalent radii plus 0.1 Å, and hollows of different stacking aren't told apart.", "search": "The learned potential PET-MAD began 18 scans and 40 guesses with the bonds half made, and refined the lowest, which it also tried at 24 other places. Another learned potential climbed from 32 copies of the lowest tops. DFT tried 4 of the lowest paths, and a lower one may exist. Moves between sites and conformers are taken to be faster than the step. One calculator jumped between all these structures, which is the likely cause of any warning on its trajectory's energy.", "known_errors": ["Against 15 barriers of small molecules on Ru, Rh, Ir and NiAl, derived from measurements (three are those of functionals that match molecular beams, one of them RPBE), the mean absolute error was 0.41 eV (46% of the mean size) in rev-vdW-DF2, 0.50 (55%) in r²SCAN+rVV10, 0.35 (39%) in optB88-vdW and 0.16 (18%) in RPBE. On average rev-vdW-DF2 put the 7 from the gas 0.56 eV (77%) too low, the 5 splittings on the surface 0.29 eV (31%) too low and the 3 recombinations 0.28 eV (22%) too high. In rev-vdW-DF2, 29 differences between them of over 0.2 eV (0.87 on average) were 58% off, and 86% had the right sign. So rev-vdW-DF2 missed our pass mark (0.2 eV and 25%, with differences under 50% off and 85% right in sign). RPBE met it. Trends between faces are barely tested. No measured case had a halogen, a precursor or a large ligand, or was on Mo or a silicide.", "In all 26 whole reactions that were checked against tabulated enthalpies (of metal halides, carbonyls and RuO₄), all four methods put the way from the gaseous precursor to the film too far uphill, by a mean 1.6 to 1.9 eV a molecule (47% to 57% of the mean size). Their spread doesn't show this error, and how it's shared among the steps is unknown.", "A random 162 steps were searched again on PET-MAD alone, about three times as hard and from another seed. In rev-vdW-DF2 its top was over 0.1 eV lower (about 14% of a typical barrier) in 24, and that much higher in 11. Only 10 of the lower ones were converged saddles that lead to the products, and those were at most 0.5 eV lower.", "As a test of the program alone, VASP made r²SCAN+rVV10 single points on the same structures for 1099 steps of smaller fragments without spin. Its barriers differed from our DFT code's by a mean 0.004 eV (0.6% of their mean size), and by at most 0.03."], "outcome": "The top is a saddle that was converged on DFT's forces, with a negative curvature along its mode. DFT relaxations from its two sides gave the structures before and after it. Those could stop at 0.05 eV/Å, so either may be a shelf and no true minimum.", "top_above_the_reactants_eV": {"rev-vdW-DF2": 1.4, "r²SCAN+rVV10": 1.5, "optB88-vdW": 1.42, "RPBE": 1.45, "range": "0.10 eV, 7% of their mean size (0.10 eV without RPBE)"}, "reaction_energy_eV": {"rev-vdW-DF2": 0.66, "r²SCAN+rVV10": 0.56, "optB88-vdW": 0.74, "RPBE": 0.42, "range": "0.32 eV, 54% of their mean size (0.18 eV without RPBE)", "signs": "agree"}, "rates": {"about": "By transition-state theory, at kT/h over the highest in free energy of the top and the two sides, with no tunnelling, diffusion or count of equivalent paths. Where two fragments meet, a constant is per site, and is to be multiplied by both coverages. The adsorbate's atoms vibrate harmonically on a rigid slab, with imaginary modes and those under 50 cm⁻¹ raised to that, which understates the entropy of what is loosely bound.", "°C": [200, 300, 400], "forward": {"rev-vdW-DF2_zero_point_change_to_the_top_eV": -0.03, "rev-vdW-DF2_prefactor_over_the_top_at_300_°C_per_s": "2.6e+12", "log10_rate_constant_per_s": {"rev-vdW-DF2": [-2.1, 0.4, 2.2], "r²SCAN+rVV10": [-3.2, -0.5, 1.5], "optB88-vdW": [-2.4, 0.2, 2.1], "RPBE": [-2.6, 0.0, 1.9], "range": [1.1, 0.9, 0.7], "range_without_RPBE": [1.1, 0.9, 0.7]}}, "backward": {"rev-vdW-DF2_zero_point_change_to_the_top_eV": -0.01, "rev-vdW-DF2_prefactor_over_the_top_at_300_°C_per_s": "2.2e+11", "log10_rate_constant_per_s": {"rev-vdW-DF2": [3.6, 4.9, 5.9], "r²SCAN+rVV10": [1.4, 3.2, 4.4], "optB88-vdW": [4.2, 5.5, 6.3], "RPBE": [0.6, 2.4, 3.7], "range": [3.6, 3.1, 2.6], "range_without_RPBE": [2.8, 2.3, 1.9]}}}, "in_rev-vdW-DF2": {"apart": {"Al(CH3CH(CH2)CH3)(N(CH3)2)*": "Al to 2 Al and 1 Sc; N to 1 Sc", "Al(N(CH3)2)*": "Al to 3 Al", "CH3CH(CH2)CH3*": "C to 1 Al and 1 Sc; C to 1 Sc; H to 1 Sc"}, "along_the_path": {"before": {"eV_against_the_top_on_the_structures_mesh": -1.32, "parting_Al1–C2_Å": 1.99, "bonded": "Al to 2 Al and 1 Sc; N to 1 Sc"}, "top": {"eV_against_the_top_on_the_structures_mesh": 0.0, "parting_Al1–C2_Å": 2.81, "bonded": "Al to 3 Al and 1 Sc; C to 1 Al; N to 1 Sc"}, "after": {"eV_against_the_top_on_the_structures_mesh": -0.08, "parting_Al1–C2_Å": 3.46, "bonded": "Al to 2 Al and 1 Sc; C to 1 Al; H to 1 Sc; N to 1 Sc"}}, "at_the_top": {"bonds_to_the_slab_Å": {"Al1–Al(s)": [2.56, 2.58, 3.05], "Al1–Sc(s)": [2.86], "C2–Al(s)": [2.13], "N19–Sc(s)": [2.7]}, "own_bonds_Å": {"C2–C5": 1.54, "C5–C7": 1.53, "C5–C11": 1.53, "Al1–N19": 1.85, "C15–N19": 1.47, "N19–C20": 1.47}, "bader_charge_e": -1.06, "bader_charges_e": {"Al1": 0.53, "C2": -0.65, "C5": 0.07, "C7": -0.01, "C11": 0.03, "C15": 0.31, "N19": -1.4, "C20": 0.31}, "work_function_eV": {"clean": 4.43, "with_it": 3.58}, "d_band_centre_of_the_bonded_atoms_when_clean_eV": 1.95, "largest_move_of_a_slab_atom_Å": 0.39, "wavenumbers_cm-1": "87i 57 62 69 86 102 114 122 137 171 209 216 246 250 259 269 304 316 372 379 396 503 562 580 793 891 912 924 943 970 1023 1029 1072 1116 1123 1128 1131 1181 1222 1258 1299 1313 1355 1378 1385 1409 1415 1420 1429 1435 1438 1441 1452 1459 2671 2794 2861 2870 2873 2915 2916 2922 2928 2948 2982 2984 2991 2996 3003", "structure_Å": "Al1 0.00 0.00 1.79; C2 -0.01 -2.72 2.49; H3 0.97 -2.42 2.90; H4 -0.01 -3.83 2.52; C5 -1.13 -2.24 3.43; H6 -1.13 -1.12 3.49; C7 -2.52 -2.63 2.94; H8 -2.80 -2.01 2.06; H9 -2.56 -3.70 2.67; H10 -3.30 -2.43 3.69; C11 -0.90 -2.74 4.86; H12 0.09 -2.43 5.23; H13 -0.94 -3.84 4.88; H14 -1.66 -2.35 5.56; C15 -1.25 2.15 3.28; H16 -2.14 1.70 2.83; H17 -1.33 3.25 3.16; H18 -1.24 1.92 4.36; N19 -0.03 1.65 2.63; C20 1.16 2.20 3.29; H21 1.19 3.30 3.17; H22 2.07 1.78 2.85; H23 1.15 1.98 4.37; Sc(s) -0.02 2.23 -0.01; Al(s) -0.03 -2.70 0.36; Al(s) -1.69 -0.23 -0.15; Al(s) 1.66 -0.23 -0.14"}}, "run_times": ["a search for a fragment's poses with the learned potential PET-MAD (87 atoms): 343 s on 16 vCPUs (AMD EPYC).", "a search for a step's saddles with the learned potential PET-MAD (87 atoms): 967 s on 16 vCPUs (AMD EPYC).", "rev-vdW-DF2 search for a saddle and its ends in our DFT code, with the learned potential PET-MAD choosing the steps, 2 runs (87 atoms): 333 to 631 s each on 16 vCPUs (AMD EPYC).", "rev-vdW-DF2 relaxation of a slab in our DFT code (64 atoms): 17 s on 16 vCPUs (AMD EPYC).", "rev-vdW-DF2 single point on a slab in our DFT code, with a search for lower electronic states, 3 runs (64 to 87 atoms): 16 to 152 s each on 16 vCPUs (AMD EPYC).", "r²SCAN+rVV10 single point on a slab in our DFT code, with a search for lower electronic states, 2 runs (64 to 87 atoms): 87 to 94 s each on 16 vCPUs (AMD EPYC).", "optB88-vdW single point on a slab in our DFT code, with a search for lower electronic states, 2 runs (64 to 87 atoms): 23 to 34 s each on 16 vCPUs (AMD EPYC).", "RPBE single point on a slab in our DFT code, with a search for lower electronic states, 2 runs (64 to 87 atoms): 19 to 20 s each on 16 vCPUs (AMD EPYC).", "searches for saddles and their ends with a learned potential, and not DFT (87 atoms): 28 s on one shared H100.", "rev-vdW-DF2 force constants of an adsorbate by finite differences in our DFT code, 4 runs (87 atoms): 239 to 333 s each on 16 vCPUs (AMD EPYC)."]}